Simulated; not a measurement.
{"formula": "Eu2Pt3Si5", "space_group": "Ibam", "property": "Bader charges", "method": {"name": "r²SCAN, with Bader's analysis of the density", "program": "our DFT code", "known_error": "In our tests on over 100 crystals, our DFT code's and VASP's mean charges of an element differed by 0.01 e in the median, and by about 0.3 e at most, in perchlorates, where our DFT code's match a calculation with all the electrons."}, "notes": ["Sites are numbered by element in the order of the structure's list, and are given only where an element's atoms differ by 0.05 e or more.", "A Bader charge is not an oxidation state: in a salt it's usually smaller, and in an alloy it also counts how the atoms share the space.", "Our own script averages the atoms' charges, and gives any maximum of the density on a bond between two like atoms of a non-metal or metalloid to those atoms.", "Electrons between the atoms, as in an electride, count as an atom's unless the density has a maximum there.", "The values leave out spin–orbit coupling.", "The remaining notes are on the crystal's structure and ground state.", "r²SCAN puts Eu's filled 4f levels too high, which narrows the gap of a compound of divalent Eu or closes it, and its volume can be 5% too small. It also binds trivalent Eu too weakly, by about 0.6 eV for each Eu atom beyond its usual error, in our test against measurement.", "r²SCAN can choose the wrong magnetic order in a metal."], "structure": {"cell": {"a": 10.029, "b": 11.63, "c": 6.029}, "sites": [["Eu", "8j", 0.2326, 0.3706, 0], ["Pt", "4a", 0, 0, 0.25], ["Pt", "8j", 0.1122, 0.6359, 0], ["Si", "4b", 0.5, 0, 0.25], ["Si", "8g", 0, 0.2298, 0.25], ["Si", "8j", 0.149, 0.1114, 0]], "relaxed_in": "r²SCAN", "starting_structure": "a measured one from the Crystallography Open Database"}, "values": {"mean_charges_e": {"Eu": 1.4, "Pt": -1.67, "Si": 0.44}, "charges_of_unlike_sites_e": {"Pt1": -1.31, "Pt2": -1.85, "Si1": 0.81, "Si2": 0.39, "Si3": 0.31}, "mean_basin_volumes_Å3": {"Eu": 17.6, "Pt": 23.4, "Si": 14.1}}, "ground_state": {"method": "r²SCAN", "program": "our DFT code", "energy_above_hull_meV_per_atom": 0, "magnetic_order": "antiferromagnetic"}, "notes_on_the_results": {"notes": ["The remaining notes are on the crystal's structure and ground state.", "Spin–orbit coupling takes the ground state's density of states at the Fermi level from 0.42 to 0.56 per eV per atom."]}, "run_times": {"this_property": ["Our DFT code, r²SCAN single point with Bader charges (20 atoms, 288 k-points, spin-polarised): 2.4 min on 16 vCPUs (Intel Xeon)."]}}